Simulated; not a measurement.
{"formula": "Ga2S3", "space_group": "Cm", "property": "band gap", "method": {"name": "HSE06, without phonons or spin–orbit coupling, but for the values that name the coupling", "program": "dft", "known_error": "In our tests on 150 semiconductors to which it gave 1 to 4 eV, HSE06 missed the measured gap by 0.3 eV on average, and was up to about 1 eV too narrow in ionic ones."}, "caution": "The crystal's structure or ground state is in some doubt; see the notes after the results.", "structure": {"cell": {"a": 15.758, "b": 3.666, "c": 8.907, "beta": 114.42}, "sites": [["Ga", "2a", 0, 0, 0], ["Ga", "2a", 0.0603, 0, 0.418], ["Ga", "2a", 0.296, 0, 0.6751], ["Ga", "2a", 0.6419, 0, 0.8133], ["S", "2a", 0.1999, 0, 0.4146], ["S", "2a", 0.2399, 0, 0.8783], ["S", "2a", 0.5289, 0, 0.5553], ["S", "2a", 0.5967, 0, 0.0264], ["S", "2a", 0.8942, 0, 0.7275], ["S", "2a", 0.9368, 0, 0.1767]], "relaxed_in": "r²SCAN+rVV10", "starting_structure": "a calculated one from the Alexandria database"}, "values": {"band_gap_eV": 2.64, "gap_type": "direct", "valence_top_at": "Γ", "conduction_bottom_at": "Γ", "least_direct_gap_eV": 2.64, "band_gap_with_spin_orbit_eV": 2.64}, "measured": ["Measured on Ga2S3 (Cc): band gap 3.2 eV.", "Measured on Ga2S3 (Cc): band gap 2.8 eV.", "Measured on Ga2S3 (α, monoclinic, Cc): optical gap 3.44 eV."], "ground_state": {"method": "r²SCAN+rVV10", "program": "dft", "energy_above_hull_meV_per_atom": 21, "band_gap_eV": 1.96, "magnetic_order": "none"}, "notes_on_the_results": {"notes": ["Spin–orbit coupling doesn't change the gap in r²SCAN on this structure, and so is taken not to change HSE06's.", "The remaining notes are on the crystal's structure and ground state.", "The crystal lies 21 meV per atom above another structure of this formula, a measured one (COD 8101056) in space group Cc."]}, "run_times": {"this_property": ["HSE06 single point with band energies (10 atoms, 60 k-points, bands at 4 k-points): 37 s on 16 vCPUs (AMD EPYC).", "r²SCAN single point, 2 runs (10 atoms): 13 s (60 k-points) and 19 s (160 k-points) on 4 vCPUs (AMD EPYC).", "r²SCAN single point with band energies (10 atoms, 60 k-points, bands at 89 k-points): 9 s on 16 vCPUs (AMD EPYC).", "r²SCAN single point with band energies (10 atoms, 60 k-points, bands at 16 k-points): 16 s on 4 vCPUs (AMD EPYC).", "r²SCAN+SOC single point with band energies (10 atoms, 60 k-points, with a search for the band edges over many further k-points): 32 s on 16 vCPUs (AMD EPYC).", "Together these used 24 vCPU-minutes.", "Of these, the runs added for a study of the band edges with spin–orbit coupling (methods run: r²SCAN, r²SCAN+SOC) used 14 vCPU-minutes.", "A calculation may also rest on runs that weren't added for it."]}}